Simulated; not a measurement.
{"formula": "Sb3SeS3", "space_group": "P-1", "property": "orbital make-up of the electronic states", "method": {"name": "r²SCAN+rVV10, with Löwdin's projections of the states", "program": "our DFT code", "known_error": "In our tests on 61 crystals, our DFT code and VASP agreed within 0.05 eV on a centre and 1 point on a share nine times in ten, but another choice of orbitals often changes a share by 10 to 60% of itself, and typically moves a centre by 0.1 eV, or by 0.3 for an early metal's d and 0.7 for a metal's p."}, "notes": ["Our DFT code projects the states on free atoms' orbitals, made orthogonal by Löwdin's method, and our own script averages over energy, so counts and shares are approximate.", "A shell's centre is the mean energy of the middle 80% of its filled states, over all its element's atoms, and its marks are the means around their 10% and 90% points. Its count includes its share of the bonds, so a formally empty shell has one too.", "Energies are from the Fermi level, and states are counted down to −17 eV. A shell may have gaps between its marks, so its centre is a mean and needn't be a level. Weight in a distant band can pull a mark far out, and the centre too.", "Densities of states are of both spins, and are converged to about 5%, except beside narrow peaks and in dips. Those at the Fermi level are averaged over about 0.1 eV, so beside a steep edge they take in its tail.", "The rest of the states lies in shells that aren't named, such as most elements' outer s, or in no orbital, as between the atoms.", "These states are calculated without spin–orbit coupling, which would split Sb 5p and Se 4p."], "values": {"filled_shells": {"Sb 5s": {"electrons_per_atom": 1.8, "centre_eV": -9.07, "lower_mark_eV": -14.0, "upper_mark_eV": -2.5}, "Sb 5p": {"electrons_per_atom": 2.5, "centre_eV": null, "lower_mark_eV": null, "upper_mark_eV": -1.6}, "Se 4p": {"electrons_per_atom": 4.4, "centre_eV": -2.82, "lower_mark_eV": -6.2, "upper_mark_eV": -1.1}, "S 3p": {"electrons_per_atom": 4.6, "centre_eV": -3.6, "lower_mark_eV": -7.1, "upper_mark_eV": -1.6}}, "states_at_the_fermi_level_per_eV_per_atom": 0.16, "mean_states_per_eV_per_atom_in_ranges_from_the_fermi_level": {"−1.5 to 0 eV": 0.29, "−0.3 to 0 eV": 0.17, "0 to 0.3 eV": 0.14, "0 to 1.5 eV": 0.26}, "shares_at_the_fermi_level_percent": {"Sb 5p": 50, "S 3p": 24, "Se 4p": 13, "Sb 5s": 6, "the rest": 8}, "states_at_the_fermi_level_per_eV_per_atom_of_its_element": {"Sb 5s": 0.021, "Sb 5p": 0.18, "Se 4p": 0.14, "S 3p": 0.088}}, "structure": {"cell": {"a": 6.264, "b": 7.832, "c": 8.248, "alpha": 88.68, "beta": 88.69, "gamma": 73.18}, "sites": [["Sb", "2i", 0.2327, 0.3054, 0.1444], ["Sb", "2i", 0.2638, 0.3205, 0.6832], ["Sb", "2i", 0.2583, 0.8072, 0.1735], ["Se", "2i", 0.2084, 0.0671, 0.3726], ["S", "2i", 0.1848, 0.5876, 0.368], ["S", "2i", 0.1859, 0.5831, 0.8612], ["S", "2i", 0.2046, 0.1036, 0.8916]], "relaxed_in": "r²SCAN+rVV10", "starting_structure": "a calculated one from the Alexandria database"}, "ground_state": {"method": "r²SCAN+rVV10", "program": "our DFT code", "energy_above_hull_meV_per_atom": 97, "magnetic_order": "none"}, "notes_on_the_results": {"notes": ["Part of Sb 5p lies far down, among the s bands, which pull its lower mark down to −12.1 eV, and can pull its centre too, which comes out at −4.73 eV, so neither is given as a value.", "Within 1.5 eV of the Fermi level the density of states, per eV and atom and averaged over about 0.1 eV, is highest (0.70) at −1.40 eV. Within 1.5 eV of the Fermi level it is lowest (0.13) at −0.55 eV."]}, "run_times": {"this_property": ["Our DFT code, r²SCAN+rVV10 single point with density of states (14 atoms, 150 k-points, 792-point k-mesh for the density of states): 74 s on 16 vCPUs (AMD EPYC)."]}}